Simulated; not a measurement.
{"formula": "Cu2GaAlSe2S2", "space_group": "C2", "property": "spin–orbit splittings at the band edges", "method": {"name": "r²SCAN with spin–orbit coupling", "program": "dft", "known_error": "In our tests on 11 semiconductors with no atom heavier than tellurium, r²SCAN's split-off energies were typically 5% under the measured ones (in Carrier and Wei, arXiv:cond-mat/0403409), while its gaps are usually too narrow, and its spin splittings have had only one test against measurement (Sakano et al., arXiv:1205.3005)."}, "notes": ["The bands, and so the gap, were made self-consistent with spin–orbit coupling, with no atom moved.", "The remaining notes are on the crystal's structure and ground state.", "r²SCAN puts Cu's and Ag's filled d levels too high, so such a compound's gap is typically 0.6 to 1.1 eV too narrow, and can close."], "values": {"r²SCAN_gap_without_the_coupling_eV": 1.34, "r²SCAN_gap_with_the_coupling_eV": 1.33, "valence_top_at": "Γ", "conduction_bottom_at": "Γ", "valence_spin_splitting_meV": 1, "valence_spin_splitting_coefficient_α_eV_Å": 0.09, "conduction_spin_splitting_meV": 0, "conduction_spin_splitting_coefficient_α_eV_Å": 0.07}, "structure": {"cell": {"a": 7.705, "b": 10.789, "c": 5.462, "beta": 135.11}, "sites": [["Cu", "2a", 0, 0, 0], ["Cu", "2b", 0, 0.2796, 0.5], ["Ga", "2a", 0, 0.5131, 0], ["Al", "2b", 0, 0.7712, 0.5], ["Se", "4c", 0.2441, 0.1417, 0.9971], ["S", "4c", 0.249, 0.8898, 0.5073]], "relaxed_in": "r²SCAN", "starting_structure": "a calculated one from the Materials Project"}, "ground_state": {"method": "r²SCAN", "program": "dft", "energy_above_hull_meV_per_atom": 30, "magnetic_order": "none"}, "notes_on_the_results": {"notes": ["Without the coupling, the valence edge at Γ has three levels within 191 meV. With it, the second pair of levels there lies 80 meV lower than the first, and the third 196 meV lower. The closest fit to one threefold level has a split-off energy of 37 meV. That doesn't count as a value, since unrelated levels can fit so small an energy by chance.", "Without the coupling, the conduction edge isn't a threefold level that lies clear of the other bands, so it gets no split-off energy.", "Spins at the valence edge: the band's two branches lie 1.5 meV apart. The edge lies 0.008 Å⁻¹ from Γ, where time reversal makes them meet, and under 1 meV higher than the band there. Near Γ they part by 2αk, with a linear coefficient α of 0.09 eV Å across [0 1 0] and next to nothing along it. The spins point towards the point or away from it, in a radial pattern, one way where k lies along [0 0 1] and the other way where it lies across that. Their component along any one axis makes up at most 56% of their squared length, with each direction of k weighted by its splitting squared. By the same measure, Rashba's pattern makes up 1%.", "Spins at the conduction edge: the band's two branches lie within 1 meV of each other. Near Γ they part by 2αk, with a linear coefficient α of 0.07 eV Å along [1 0 2] and next to nothing across it. The spins keep mostly to one axis, along [2 0 −1]. Their component along it makes up 93% of their squared length, with each direction of k weighted by its splitting squared. By the same measure, Rashba's pattern makes up 72%."]}, "run_times": {"this_property": ["r²SCAN+SOC single point with band energies (8 atoms, 75 k-points, with a search for the band edges over many further k-points): 46 s on 16 vCPUs (AMD EPYC)."]}}